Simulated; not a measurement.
{"formula": "GaH2P3O10", "space_group": "P2_1/c", "property": "band gap", "method": {"name": "HSE06, without phonons or spin–orbit coupling, but for the values that name the coupling", "program": "dft"}, "notes": ["Coordinates of k are in the reciprocal axes of the conventional cell."], "structure": {"cell": {"a": 7.316, "b": 8.697, "c": 12.389, "beta": 113.13}, "sites": [["Ga", "4e", 0.2496, 0.0679, 0.2056], ["H", "4e", 0.2505, 0.6802, 0.8882], ["H", "4e", 0.2253, 0.1373, 0.4443], ["P", "4e", 0.1421, 0.1122, 0.793], ["P", "4e", 0.2086, 0.6181, 0.478], ["P", "4e", 0.3546, 0.1081, 0.6359], ["O", "4e", 0.0121, 0.144, 0.0767], ["O", "4e", 0.0766, 0.5776, 0.7511], ["O", "4e", 0.1976, 0.2207, 0.3134], ["O", "4e", 0.205, 0.0817, 0.508], ["O", "4e", 0.2279, 0.039, 0.7062], ["O", "4e", 0.2587, 0.0275, 0.913], ["O", "4e", 0.3, 0.5828, 0.6063], ["O", "4e", 0.3245, 0.7442, 0.9565], ["O", "4e", 0.4009, 0.2258, 0.1689], ["O", "4e", 0.4669, 0.5069, 0.8383]], "relaxed_in": "r²SCAN", "starting_structure": "a measured one from the Crystallography Open Database"}, "values": {"band_gap_eV": 7.39, "gap_type": "indirect, but nearly direct", "valence_top_at": "zone-boundary point k = (0.5, 0, 0)", "conduction_bottom_at": "Γ", "least_direct_gap_eV": 7.4, "least_direct_gap_at": "Γ", "band_gap_with_spin_orbit_eV": 7.39}, "ground_state": {"method": "r²SCAN", "program": "dft", "energy_above_hull_meV_per_atom": 0, "band_gap_eV": 6.13, "magnetic_order": "none"}, "notes_on_the_results": {"notes": ["Spin–orbit coupling doesn't change the gap in r²SCAN on this structure, and so is taken not to change HSE06's."], "on_the_method": {"known_error": "In our tests on 19 crystals other than halides to which it gave over 6 eV, HSE06 missed the measured gap, mostly an edge of absorption, by 0.65 eV on average, and was usually too narrow."}}, "run_times": {"this_property": ["HSE06 single point with band energies (64 atoms, 12 k-points, bands at 7 k-points): 35 s on 32 vCPUs (AMD EPYC).", "r²SCAN+SOC single point with band energies (64 atoms, 18 k-points, with a search for the band edges over many further k-points): 59 s on 16 vCPUs (AMD EPYC).", "Together these used 34 vCPU-minutes.", "Of these, the runs added for a study of the band edges with spin–orbit coupling (methods run: r²SCAN+SOC) used 16 vCPU-minutes.", "A calculation may also rest on runs that weren't added for it."]}}